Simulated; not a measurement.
{"formula": "MgZn2Ga2", "space_group": "I4/mmm", "property": "plasma frequency and Fermi velocity", "method": {"name": "r²SCAN", "program": "The DFT code and BoltzTraP2 26.3.1", "known_error": "In our tests on 28 metals, its plasma frequencies missed the measured ones by 13% in the median and were mostly too high, most of all in the magnets Fe and FeSn, at 1.7 and 2.6 times the measured."}, "notes": ["BoltzTraP2 interpolated the bands from 210 irreducible k-points. The sums over the Fermi surface are at 300 K, without spin–orbit coupling. The plasma frequency is Drude's, unscreened. All electrons are taken to have one mean free path λ, which isn't calculated. Correlations that make electrons heavier are left out."], "values": {"plasma_frequency_eV": 7.36, "rms_fermi_velocity_1e5_m_per_s": 12.4, "resistivity_times_mean_free_path_1e-16_ohm_m2": 11.9, "lowest_plasma_frequency_eV": 5.43, "highest_plasma_frequency_eV": 8.15, "resistivity_times_mean_free_path_along_best_axis_1e-16_ohm_m2": 9.83, "resistivity_times_mean_free_path_along_worst_axis_1e-16_ohm_m2": 20.3}, "structure": {"cell": {"a": 3.93, "c": 11.299}, "sites": [["Mg", "2a", 0, 0, 0], ["Zn", "4d", 0, 0.5, 0.25], ["Ga", "4e", 0, 0, 0.3927]], "relaxed_in": "r²SCAN", "starting_structure": "a calculated one from the Alexandria database"}, "ground_state": {"method": "r²SCAN", "program": "dft", "energy_above_hull_meV_per_atom": 46, "magnetic_order": "none"}, "notes_on_the_results": {"notes": ["The plasma frequency is 8.15 eV in the ab plane and 5.43 along c, with a root mean square of 7.36. On their own k-mesh, these sums have 0.23 states per eV and atom at the Fermi level.", "The resistivity times λ is 9.83 × 10⁻¹⁶ Ω m² in the ab plane and 20.3 along c, with a harmonic mean of 11.9."]}, "run_times": {"this_property": ["r²SCAN single point with band energies, 3 runs (5 atoms, 512 k-points): from 8 s (bands at 87 k-points) to 30 s (bands at 320 k-points) on 4 vCPUs (Intel Xeon), summing to 51 s.", "BoltzTraP2, band interpolation and Boltzmann transport, 2 runs (5 atoms, 5 bands): 11 s (210 irreducible k-points) and 12 s (87 irreducible k-points) on 4 vCPUs (Intel Xeon).", "Together these used 4.9 vCPU-minutes."]}}